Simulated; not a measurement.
{"formula": "ZnGaF6", "space_group": "R-3", "property": "effective masses", "method": {"name": "r²SCAN without spin–orbit coupling or phonons, as the bare bands' conductivity masses, averaged over each edge's carriers at 300 K", "program": "The DFT code and BoltzTraP2 26.3.1", "known_error": "Our tests don't cover masses that fail their checks, or that are from a gap under 0.1 eV."}, "notes": ["Carrier masses, by BoltzTraP2 on the DFT code's bands in r²SCAN without spin–orbit coupling, whose gap is 0.09 eV. They are averaged over the carriers in all of a band edge's valleys at 300 K, with one relaxation time, and over magnetic domains. Below, k is in the reciprocal axes of the conventional cell. The figures in these notes are only a guide, and aren't given as values.", "The remaining notes are on the crystal's structure and ground state.", "By the formula's charges, its anions' p bands have holes, which r²SCAN tends to spread too far. A real crystal would probably trap those, on single anions or between two, and so have a wider gap.", "r²SCAN can choose the wrong magnetic order, or give one to a crystal that really has none."], "caution": "Some of these results are doubtful; see the notes after them.", "structure": {"cell": {"a": 4.935, "c": 13.279}, "sites": [["Zn", "3a", 0, 0, 0], ["Ga", "3b", 0, 0, 0.5], ["F", "18f", 0.0046, 0.3711, 0.2486]], "relaxed_in": "r²SCAN", "starting_structure": "a calculated one from the Alexandria database"}, "values": {"electron_mass_mₑ": null, "hole_mass_mₑ": null}, "ground_state": {"method": "r²SCAN", "program": "dft", "energy_above_hull_meV_per_atom": 82, "magnetic_order": "ferromagnetic", "kind_of_order_is_decided_in_this_method": false}, "notes_on_the_results": {"notes": ["Electrons, whose edge lies at a point near k = (0.4, 0.01, 0.84): 3.81 mₑ in the ab plane and 3.76 along c, with a harmonic mean of 3.80. Their density-of-states mass, that of one band with both spins which would hold as many carriers as all their valleys do, is 5.01 mₑ. At the edge's own wavevector, the next band of its spin lies 8.82 eV higher. Among the states within 0.1 eV of the edge, that vertical distance falls to about 7.40 eV. The other spin's edge lies about 6.27 eV higher.", "Holes, whose edge lies at Γ: 4.67 mₑ in the ab plane and 3.82 along c, with a harmonic mean of 4.35. Their density-of-states mass, that of one band with both spins which would hold as many carriers as all their valleys do, is 4.61 mₑ. At the edge's own wavevector, the next band of its spin lies 0.31 eV lower. Among the states within 0.1 eV of the edge, that vertical distance falls to about 0.17 eV. The other spin's edge lies about 0.26 eV lower.", "With a gap under 0.1 eV the masses are unsure, since a slight error in the levels could close it, or change a light mass greatly.", "The remaining notes are on the crystal's structure and ground state.", "The magnetic order is undecided, since the lowest states are too close to rank with confidence.", "A distortion to a lower symmetry strains the crystal by up to 2.9% and shifts atoms by up to 0.05 Å, which is averaged out in the structure that is given."]}, "run_times": {"this_property": ["r²SCAN single point with band energies, 6 runs (8 atoms, 900 k-points, spin-polarised): from 12 s (bands at 290 k-points) to 40 s (bands at 262 k-points) on 16 vCPUs, summing to 3.0 min.", "BoltzTraP2, band interpolation and Boltzmann transport (8 atoms, 6 bands, 808 irreducible k-points): 23 s on 4 vCPUs (AMD EPYC).", "Together these used 49 vCPU-minutes."]}}